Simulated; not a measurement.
{"formula": "Sr2CaGa2", "space_group": "R-3m", "property": "relaxed structure and formation energy", "method": {"name": "r²SCAN", "program": "dft", "known_error": "On alloys and other crystals with few anions or none in our tests, it missed measured formation enthalpies by 0.05 eV per atom and volumes by 1.5% on average. Its competing phases and elements may have used any of our builds. Put on one zero, their energies agreed within 0.13 meV per atom in nine of ten, but about one magnetic run in fifty ended in another state."}, "notes": ["A learned potential took the relaxation's first steps, and DFT finished it. No distortion of lower symmetry was looked for, except any that an order of spins or orbitals brings, so the crystal may be unstable against one.", "The hull is built from a list of measured and predicted phases of these elements, in the same method. Most of those were relaxed by a learned potential and then loosely by DFT, which in a few left the potential's cell as it was.", "The states at the Fermi level are averaged over about 0.1 eV.", "The formation energy is relative to fcc Sr (ferromagnetic in r²SCAN, unlike the real metal; the moments lower that metal by about 8 meV per Sr atom), fcc Ca and α-Ga.", "Our list of phases has no other structure of this formula, so none was compared."], "values": {"formation_energy_eV_per_atom": -0.378, "energy_above_hull_meV_per_atom": 55, "cohesive_energy_eV_per_atom": 2.65, "band_gap_eV": 0.0, "states_at_fermi_level_per_eV_per_atom": 0.49, "unenhanced_sommerfeld_coefficient_mJ_per_K2_per_mol_of_atoms": 1.15, "density_g_per_cm3": 3.86, "volume_Å3_per_atom": 30.53, "magnetic_order": "none", "dimensions_of_bonding": 3, "is_polar": false, "nearest_neighbours_Å": {"Ga–Ga": 2.51, "Sr–Ga": 3.2, "Ca–Ga": 3.58}, "neighbours": {"Sr": "4 Ga (3 at 3.20 and 1 at 3.37 Å), 4 Ca (3 at 3.64 and 1 at 4.02 Å) and 3 Sr at 3.92 Å [3 more Ga at 3.99 Å]", "Ca": "6 Ga at 3.58 Å and 8 Sr (6 at 3.64 and 2 at 4.02 Å)", "Ga": "1 Ga at 2.51 Å, 4 Sr (3 at 3.20 and 1 at 3.37 Å) and 3 Ca at 3.58 Å"}, "lowest_mixture_of_other_formulas": [{"formula": "Sr8Ga7", "space_group": "P2_13", "share_of_atoms": 0.689, "formation_energy_eV_per_atom": -0.481, "structure_is_from": "the Materials Project"}, {"formula": "Ca28Ga11", "space_group": "Imm2", "share_of_atoms": 0.279, "formation_energy_eV_per_atom": -0.362, "structure_is_from": "the Materials Project"}, {"formula": "Sr", "share_of_atoms": 0.033}], "energy_above_that_mixture_meV_per_atom": 55}, "structure": {"cell": {"a": 5.531, "c": 17.286}, "sites": [["Sr", "6c", 0, 0, 0.2325], ["Ca", "3a", 0, 0, 0], ["Ga", "6c", 0, 0, 0.4273]], "relaxed_in": "r²SCAN", "before_relaxation": {"source": "a calculated one from the Alexandria database", "space_group": "R-3m", "cell": {"a": 5.57, "c": 17.291}, "sites": [["Sr", "6c", 0, 0, 0.2318], ["Ca", "3a", 0, 0, 0], ["Ga", "6c", 0, 0, 0.4257]]}}, "notes_on_the_results": {"notes": ["No moments survive from a start with parallel spins."]}, "run_times": {"relaxation_and_ground_state": ["The learned potential PET-MAD, first guess at the structure, which DFT may not use (5 atoms): 13 s on 4 vCPUs (AMD EPYC).", "r²SCAN single point, 4 runs (5 atoms): from 7 s (4×4×4 k-mesh, spin-polarised) to 12 s (675 k-points) on 4 vCPUs (AMD EPYC), summing to 36 s.", "r²SCAN relaxation (5 atoms, 245 k-points, 6 steps): 13 s on 4 vCPUs (AMD EPYC).", "r²SCAN single point with band energies (5 atoms, 320 k-points, bands at 165 k-points): 17 s on 4 vCPUs (AMD EPYC).", "Together these used 5.3 vCPU-minutes."]}}